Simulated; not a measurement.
{"formula": "AgAlBrCl3", "space_group": "P1", "property": "band gap", "method": {"name": "HSE06, without phonons or spin–orbit coupling, but for the values that name the coupling", "program": "dft"}, "notes": ["Coordinates of k are in the reciprocal axes of the conventional cell."], "values": {"band_gap_eV": 4.86, "gap_type": "indirect", "valence_top_at": "zone-boundary point k = (0.5, 0.5, −0.5)", "conduction_bottom_at": "Γ", "least_direct_gap_eV": 5.03, "least_direct_gap_at": "Γ", "band_gap_with_spin_orbit_eV": 4.83}, "structure": {"cell": {"a": 5.624, "b": 5.647, "c": 6.456, "alpha": 113.77, "beta": 113.99, "gamma": 92.61}, "sites": [["Ag", "1a", 0, 0, 0], ["Al", "1a", 0.2494, 0.7534, 0.4916], ["Br", "1a", 0.8549, 0.419, 0.2493], ["Cl", "1a", 0.1664, 0.1063, 0.7184], ["Cl", "1a", 0.3815, 0.8403, 0.2543], ["Cl", "1a", 0.5559, 0.6227, 0.7196]], "relaxed_in": "r²SCAN+rVV10", "starting_structure": "a calculated one from the Open Quantum Materials Database"}, "ground_state": {"method": "r²SCAN+rVV10", "program": "dft", "energy_above_hull_meV_per_atom": 49, "band_gap_eV": 3.89, "magnetic_order": "none"}, "notes_on_the_results": {"notes": ["The gap with spin–orbit coupling is HSE06's, less the 0.03 eV that the coupling takes from the gap in r²SCAN on this structure."], "on_the_method": {"known_error": "In our tests on ten ionic halides to which it gave 4 to 6 eV, HSE06 was 1.1 to 2.6 eV narrower than the measured band gap."}}, "run_times": {"this_property": ["HSE06 single point with band energies (6 atoms, 36 k-points, bands at 6 k-points): 6 s on 16 vCPUs (Intel Xeon).", "r²SCAN single point, 2 runs (6 atoms): 8 s (4×4×4 k-mesh) and 38 s (294 k-points) on 4 vCPUs (Intel Xeon).", "r²SCAN single point with band energies (6 atoms, 4×4×4 k-mesh, bands at 246 k-points): 10 s on 16 vCPUs (Intel Xeon).", "r²SCAN single point with band energies (6 atoms, 4×4×4 k-mesh, bands at 29 k-points): 13 s on 4 vCPUs (Intel Xeon).", "r²SCAN+SOC single point with band energies (6 atoms, 4×4×4 k-mesh, with a search for the band edges over many further k-points): 46 s on 16 vCPUs (Intel Xeon).", "Together these used 20 vCPU-minutes.", "Of these, the runs added for a study of the band edges with spin–orbit coupling (methods run: r²SCAN, r²SCAN+SOC) used 19 vCPU-minutes.", "A calculation may also rest on runs that weren't added for it."]}}